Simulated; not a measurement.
{"formula": "LaN2", "space_group": "C2/c", "property": "relaxed structure and formation energy", "method": {"name": "r²SCAN", "program": "dft", "known_error": "On compounds other than oxides and halides in our tests, it missed measured formation enthalpies by 0.06 eV per atom and volumes by 1.6% on average. Its competing phases and elements may have used one too. Put on one zero, their energies agreed within 0.13 meV per atom in nine of ten, but about one magnetic run in fifty ended in another state."}, "notes": ["A learned potential took the relaxation's first steps, and DFT finished it. No distortion of lower symmetry was looked for, except any that an order of spins or orbitals brings, so the crystal may be unstable against one.", "The hull is built from a list of measured and predicted phases of these elements, in the same method. Most of those were relaxed by a learned potential and then loosely by DFT, which in a few left the potential's cell as it was.", "The states at the Fermi level are averaged over about 0.1 eV.", "The formation energy is relative to double hcp La and N₂ molecules.", "Our list of phases has no other structure of this formula, so none was compared."], "values": {"formation_energy_eV_per_atom": -1.047, "energy_above_hull_meV_per_atom": 0, "cohesive_energy_eV_per_atom": 5.55, "band_gap_eV": 0.0, "states_at_fermi_level_per_eV_per_atom": 0.5, "unenhanced_sommerfeld_coefficient_mJ_per_K2_per_mol_of_atoms": 1.18, "density_g_per_cm3": 6.31, "volume_Å3_per_atom": 14.65, "magnetic_order": "none", "dimensions_of_bonding": 3, "is_polar": false, "nearest_neighbours_Å": {"N–N": 1.29, "La–N": 2.38}, "neighbours": {"La": "10 N at 2.38 to 2.88 Å and 12 La at 3.69 to 4.12 Å [2 more N at 3.67 Å]", "N": "1 N at 1.29 Å and 5 La at 2.38 to 2.88 Å"}, "lowest_mixture_of_other_formulas": [{"formula": "LaN", "space_group": "I4mm", "share_of_atoms": 0.667, "formation_energy_eV_per_atom": -1.531, "structure_is_from": "our own calculations"}, {"formula": "N2", "space_group": "Pa-3", "share_of_atoms": 0.333, "formation_energy_eV_per_atom": -0.016, "structure_is_from": "the Materials Project"}], "energy_above_that_mixture_meV_per_atom": -21}, "structure": {"cell": {"a": 6.725, "b": 4.124, "c": 6.52, "beta": 103.57}, "sites": [["La", "4e", 0, 0.2091, 0.25], ["N", "8f", 0.1989, 0.3682, 0.9475]], "relaxed_in": "r²SCAN", "before_relaxation": {"source": "a calculated one, made by putting other elements into a structure from the Materials Project or the Crystallography Open Database and relaxing it with the learned potential PET-OMat", "space_group": "C2/c", "cell": {"a": 6.686, "b": 4.212, "c": 6.594, "beta": 102.3}, "sites": [["La", "4e", 0, 0.2287, 0.25], ["N", "8f", 0.2013, 0.3667, 0.9466]]}}, "notes_on_the_results": {"notes": ["Through its 10 N, La shares faces with 6 La, and edges with 10 La.", "The LaN in the mixture lies 12 meV per atom below a measured form, which is in space group Fm-3m (COD 1537959).", "The relaxed crystal is itself among the listed phases, one from OQMD.", "No lower state came from starting with parallel or opposed spins. The first, coarse run had moments, which died in the relaxation."]}, "run_times": {"relaxation_and_ground_state": ["r²SCAN single point, 13 runs: from 6 s (6 atoms, 432 k-points, light settings) to 45 s (12 atoms, 216 k-points, spin-polarised, light settings) on 4 vCPUs, summing to 4.0 min.", "r²SCAN relaxation, 3 runs (6 atoms): from 23 s (1,014 k-points, 4 steps) to 57 s (486 k-points, spin-polarised, 6 steps) on 4 vCPUs (Intel Xeon), summing to 1.9 min.", "r²SCAN single point with band energies (6 atoms, 500 k-points, bands at 642 k-points): 7 s on 16 vCPUs (AMD EPYC).", "Together these used 25 vCPU-minutes."]}}